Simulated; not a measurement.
{"formula": "PbCoBr4", "space_group": "Cmcm", "property": "electric field gradients and quadrupole couplings", "method": {"name": "r²SCAN+U+rVV10 (U = 2.3 eV on Co)", "program": "dft", "known_error": "In our tests on 74 crystals, none a known magnet or with a U, 83 quadrupole couplings lay typically 10% from the measured ones, but small ones can be far off, and in four salts with nearly degenerate d orbitals Fe's Mössbauer splittings were mostly 1.6 to 3 times too large."}, "notes": ["The gradients are for atoms at rest. Vzz is the tensor's principal value of largest size. A coupling is the size of eQVzz/h, for the isotope's tabulated quadrupole moment Q (Stone, IAEA, INDC(NDS)-0833, 2021). A site's number counts its element's sites in the structure's order.", "Spin–orbit coupling is left out, which can move the gradients at and beside Pb. In our tests it moved some heavy elements' by next to nothing, and Bi's in Bi₂Se₃ by over half.", "We haven't compared a gradient at Pb with measurement, so the known error doesn't cover it.", "The gradients are those of the magnetic state, whose order, uneven filling of the orbitals or slight distortion can give a site a gradient or an asymmetry that the structure's symmetry forbids. Where it makes a site's atoms differ, the largest is given. An NQR line leaves out the hyperfine field of that order, which would split it.", "The remaining notes are on the crystal's structure and ground state.", "In our tests on five chlorides and bromides, the gap in r²SCAN with a U was up to 1.5 eV too narrow.", "With spin–orbit coupling a gap in r²SCAN+U+rVV10 is usually too narrow, so it needn't be nearer the real one than the gap without.", "r²SCAN+U+rVV10 can choose the wrong magnetic order, or give one to a crystal that really has none."], "caution": "Some of these results are doubtful; see the notes after them.", "values": {"sites": {"Pb": {"Vzz_1e21_V_per_m2": -13.4, "asymmetry": 0.64}, "Co": {"Vzz_1e21_V_per_m2": 3.42, "asymmetry": 0.15, "isotope": "59Co", "quadrupole_coupling_size_MHz": 34.8, "highest_NQR_line_MHz": 7.43}, "Br1": {"Vzz_1e21_V_per_m2": 21.2, "asymmetry": 0.89, "Vzz_axis": "at 16° to its shortest bond (to Co)", "isotope": "79Br", "quadrupole_coupling_size_MHz": 158, "highest_NQR_line_MHz": 89.1}, "Br2": {"Vzz_1e21_V_per_m2": -15.6, "asymmetry": 0.93, "Vzz_axis": "at 77° to its shortest bond (to Co)", "isotope": "79Br", "quadrupole_coupling_size_MHz": 117, "highest_NQR_line_MHz": 66.2}}}, "structure": {"cell": {"a": 7.91, "b": 10.467, "c": 9.4}, "sites": [["Pb", "4a", 0, 0, 0], ["Co", "4c", 0, 0.3811, 0.25], ["Br", "8f", 0, 0.2849, 0.0189], ["Br", "8g", 0.2531, 0.5167, 0.25]], "relaxed_in": "r²SCAN+U+rVV10 (U = 2.3 eV on Co)", "starting_structure": "a calculated one from the Alexandria database"}, "ground_state": {"method": "r²SCAN+U+rVV10", "program": "dft", "energy_above_hull_meV_per_atom": 80, "magnetic_order": "antiferromagnetic"}, "notes_on_the_results": {"notes": ["By Löwdin's projections, Br1's p orbital along the axis of Vzz holds 1.72 electrons, and the two across it 1.90 each on average; Br2's p orbital along the axis of Vzz holds 1.91 electrons, and the two across it 1.77 each on average. These counts move charge from anions to cations, so they compare only between sites with like neighbours, and to about 0.03 electron. In our tests an imbalance of under 0.2 electron followed the gradient poorly.", "Where the asymmetry is near 1, Vzz's sign and axis say little.", "The remaining notes are on the crystal's structure and ground state.", "The electrons with a U may settle in several states, and this is the lowest that a search found in this cell."]}, "run_times": {"this_property": ["r²SCAN+U+rVV10 single point with electric field gradients (24 atoms, 64 k-points, spin-polarised): 68 s on 16 vCPUs (Intel Xeon).", "r²SCAN+U+rVV10 single point (24 atoms, 64 k-points, spin-polarised): 80 s on 16 vCPUs (Intel Xeon).", "Together these used 39 vCPU-minutes."]}}